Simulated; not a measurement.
{"formula": "SrZnO2", "space_group": "Pnma", "property": "point defect", "of": {"defect": "Sr on Zn's site"}, "method": {"name": "r²SCAN supercell at one k-point, searched from several starting structures in PBEsol, corrected for its size, and set against HSE06's band edges, with the energies of the states that are stable or nearly so from a larger supercell of 192 atoms", "program": "VASP 6.6.1, with our DFT code for the band edges and the permittivity, and pydefect 0.10.1 for the correction", "known_error": "This sort of defect wasn't checked systematically, but donors' levels deeper than 0.1 eV were 0.4 eV from measured ones on average, and anion vacancies' 0.6 eV; formation energies were 0.5 eV off for Schottky and Frenkel pairs, nearly all in halides, and a like calculation of neutral oxygen vacancies was 0.8 eV off; those tests had no larger supercell."}, "notes": ["Charges from +2 to −2 were calculated, in a supercell of 96 atoms whose images lie 11.6 Å apart. There, at one mean-value k-point, away from Γ, VASP relaxed 25 defect structures with PBEsol, and then, with r²SCAN, the best at each charge that the defect held. A relaxation stops, often at its first step in the second functional, once it is predicted to gain under 4 meV more in the first or 8 meV in the second, and that gain is counted. One that runs out of steps may have up to 50 meV left. The size correction (after Kumagai and Oba) uses a static permittivity of 12.0 to 15.2 by axis.", "An electron that might trap itself beside it wasn't sought. Only the nearest neighbours are listed, so longer bonds may be left out. HSE06 often makes so wide a gap too narrow, by a few tenths of an eV or, in the widest, by over 2 eV, so levels may lie further from one edge or both than is given, and one just inside the true gap may be missed. The edges' error also passes into the formation energies of charged states, and of those with a shallow or localised carrier.", "The remaining notes are on the crystal's structure and ground state.", "The gap in r²SCAN is typically 20 to 30% too narrow, by our tests."], "caution": "Some of these results are doubtful; see the notes after them.", "values": {"host_band_gap_eV": 3.85, "stable_charges": [0], "further_charges_may_be_stable": true, "transition_levels": [], "formation_energy_with_fermi_level_at_valence_band_top_eV": {"0": 1.58}, "formation_energy_with_fermi_level_in_mid_gap_eV": 1.58, "growth_for_these_energies": {"favours_the_defect": "most", "chemical_potentials_from_elements_at_0_K_eV": {"Sr": -2.64, "Zn": -0.03}, "in_equilibrium_with": ["solid SrO from the Materials Project"]}, "opposite_growth": {"chemical_potentials_from_elements_at_0_K_eV": {"Sr": -2.76, "Zn": -0.02}, "in_equilibrium_with": ["solid ZnO from the Materials Project"], "adds_to_formation_energy_eV": 0.13}}, "structure": {"cell": {"a": 5.818, "b": 3.337, "c": 11.331}, "sites": [["Sr", "4c", 0.1924, 0.25, 0.131], ["Zn", "4c", 0.2934, 0.25, 0.8688], ["O", "4c", 0.0489, 0.25, 0.7418], ["O", "4c", 0.2619, 0.25, 0.4585]], "relaxed_in": "r²SCAN", "starting_structure": "a measured one from the Crystallography Open Database"}, "ground_state": {"method": "r²SCAN", "program": "our DFT code", "energy_above_hull_meV_per_atom": 0, "magnetic_order": "none"}, "notes_on_the_results": {"notes": ["Aligned by the mean electrostatic potential, HSE06's valence-band top lies 0.82 eV below r²SCAN's, and its conduction-band bottom 0.24 eV above r²SCAN's, whose gap is 2.78 eV with the supercell's settings. Unless it is said below, a deep level stays put while those edges move, so its depth changes by that edge's shift.", "With r²SCAN, VASP also relaxed the states that are stable or nearly so in a larger supercell, of 192 atoms whose images lie 15.1 Å apart, and corrected them likewise. That changed their energies by +0.02 eV at +1 with the hole trapped and 0.00 eV at 0. The results include those changes, while the structures, the relaxation that follows a capture and any other state's energy are the first cell's. Counting from the valence-band top, the first cell alone gave (+1/0) at 0.54 eV. Not all of that is settled.", "At a charge of 0, it has 5 O at 2.26 to 2.64 Å, where Zn had 4 O at 1.94 to 2.02 Å, and lies 0.5 Å off the site. At a charge of +1 the defect has the localised hole. It is shared by two O, which close from 2.83 to 2.63 Å and hold 34% and 26% of its orbital.", "At a charge of +2 it or the atoms near it can rearrange, but the best such structure that was found misses being stable by 0.54 eV where it comes nearest: it has 5 O at 2.26 to 2.62 Å, where Zn had 4 O at 1.94 to 2.02 Å, and lies 0.6 Å off the site, and one O atom has moved 3.3 Å off its site, and two O have formed a bond of 1.50 Å.", "The following capture's numbers are only for information, and aren't settled, since the energy of one of its two charges isn't. At a charge of +1 the defect can capture an electron from the conduction-band bottom, which frees 3.33 eV. The atoms then move, by 2.4 amu^½ Å in mass-weighted distance, and give 0.77 eV to phonons, so the emission peaks at 2.55 eV. Of that relaxation, 0.32 eV is the correction for the cell's size, mostly for the ions' polarisation beyond it. The motion and its forces are only those within the cell. By the forces that set off that motion, the phonons' mean energy is 55 meV, and so the Huang–Rhys factor is 14. That makes the band 0.49 eV wide at half its height in the cold, and 0.55 eV at 300 K. The two states' parabolas cross 2.1 eV up, which is the classical barrier to capture without light. Any error in HSE06's gap passes into these energies.", "At a charge of +1 no opposite charge draws the hole, and the perfect crystal may trap one about as deeply, as it did in about half of our other such cases. So that charge's energy and levels aren't settled. Whether a charge more positive than 0 is stable isn't known, since that turns on an energy that this method can't give.", "These numbers aren't settled, and are only for information. With the Fermi level at the valence-band top, the formation energy came out at 1.60 eV at a charge of +2 and 1.06 eV at +1. A localised carrier's energy is from an orbital of the distorted cell without it, and moves with its band edge from r²SCAN to HSE06. Counted from the valence-band top, the runs put the level (+1/0) at 0.52 eV.", "O₂ is taken as no richer than at 1000 K and 1 bar, and all else is at 0 K. The supercell's shape and volume were held, and the strain around this Sr reaches its images, so the formation energies may be too high or too low.", "The remaining notes are on the crystal's structure and ground state.", "Learned potentials relaxed some other structures of this formula and put them higher, and DFT didn't calculate them, so one may still be lower."]}, "run_times": {"this_property": ["Our DFT code, r²SCAN single point (16 atoms, 40 k-points): 11 s on 4 vCPUs (Intel Xeon 6975P-C).", "Our DFT code, HSE06 single point with band energies (16 atoms, 40 k-points, bands at 3 k-points): 47 s on 16 vCPUs (AMD EPYC 9R45).", "Our DFT code, r²SCAN single point with band energies (16 atoms, 135 k-points, bands at 4 k-points): 17 s on 4 vCPUs (Intel Xeon 6975P-C).", "Our DFT code, r²SCAN DFPT Γ-point phonons, permittivity and Born charges with their ground state (16 atoms, 64 k-points, further k-points of its own for the field's response): 5 s on one H100 GPU.", "pydefect, finite-size charge corrections, 31 runs: 2 to 5 s each on 4 vCPUs, summing to 74 s.", "Its runs, timed or not, include those on the perfect crystal, and any on an element, but not those behind its hull of competing phases."]}}